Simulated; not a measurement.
{"formula": "VCr3Ir12", "space_group": "P4/mmm", "property": "relaxed structure and formation energy", "method": {"name": "r²SCAN", "program": "dft", "known_error": "On magnetic metals in our tests, it missed measured formation enthalpies by 0.08 eV per atom and volumes by 2% on average. Its competing phases and elements may have used any of our builds. Put on one zero, their energies agreed within 0.13 meV per atom in nine of ten, but about one magnetic run in fifty ended in another state."}, "notes": ["A learned potential took the relaxation's first steps, and DFT finished it. No distortion of lower symmetry was looked for, except any that an order of spins or orbitals brings, so the crystal may be unstable against one.", "The values with spin–orbit coupling rest on a further run, with no atom moved and the spins started along c. All the others leave it out.", "The hull is built from a list of measured and predicted phases of these elements, in the same method. Most of those were relaxed by a learned potential and then loosely by DFT, which in a few left the potential's cell as it was.", "In our tests the cohesive energies of 22 transition metals missed by 0.4 eV per atom on average, and a compound carries its elements' errors in proportion.", "The states at the Fermi level are averaged over about 0.1 eV.", "A label such as Cr1 counts that element's sites, in the structure's order.", "The formation energy is relative to bcc V, antiferromagnetic bcc Cr and fcc Ir.", "Our list of phases has no other structure of this formula, so none was compared.", "r²SCAN puts the magnetic metals Cr, Fe and Co too low in energy beside many of their compounds, so one that has been made can seem unstable, most of all where that element is among its competing phases. In our tests, the formation energies of CoSb, Co₂P, Zr₂Co, HfCo₂, FeGe, FeSi and Cr₃Si lay about 0.1 to 0.2 eV per atom above measured ones, but those of Pt's alloys with Cr or Fe (CrPt₃, FePt, FePt₃ and Fe₃Pt) lay about as far below.", "r²SCAN can give a metal moments that are too large, or that the real one lacks, and can choose the wrong order."], "values": {"formation_energy_eV_per_atom": -0.319, "energy_above_hull_meV_per_atom": 6, "cohesive_energy_eV_per_atom": 6.61, "band_gap_eV": 0.0, "states_at_fermi_level_per_eV_per_atom": 0.68, "unenhanced_sommerfeld_coefficient_mJ_per_K2_per_mol_of_atoms": 1.61, "density_g_per_cm3": 18.9, "volume_Å3_per_atom": 13.81, "magnetic_order": "ferromagnetic", "kind_of_order_is_decided_in_this_method": true, "net_moment_μB_per_formula_unit": 4.39, "formation_energy_with_spin_orbit_eV_per_atom": -0.321, "band_gap_with_spin_orbit_eV": 0.0, "states_at_fermi_level_with_spin_orbit_per_eV_per_atom": 0.7, "dimensions_of_bonding": 3, "is_polar": false, "nearest_neighbours_Å": {"Cr–Ir": 2.67, "Ir–Ir": 2.68, "V–Ir": 2.68}, "neighbours": {"V": "12 Ir (8 at 2.68 and 4 at 2.69 Å) [cuboctahedron]", "Cr1 and Cr2": "12 Ir at 2.67 to 2.72 Å [cuboctahedron]", "Ir1": "8 Ir at 2.68 Å and 4 V at 2.69 Å [cuboctahedron]", "Ir2, Ir3 and Ir5": "4 Cr at 2.67 to 2.70 Å and 8 Ir at 2.69 to 2.70 Å [cuboctahedron]", "Ir4": "2 V at 2.68 Å, 8 Ir (2 at 2.68, 4 at 2.69 and 2 at 2.70 Å) and 2 Cr at 2.72 Å [cuboctahedron]"}, "shortest_distances_of_other_pairs_Å": {"Cr–Cr": 3.78, "V–V": 3.81, "V–Cr": 3.83}, "lowest_mixture_of_other_formulas": [{"formula": "CrIr3", "space_group": "Pm-3m", "share_of_atoms": 0.75, "formation_energy_eV_per_atom": -0.249, "structure_is_from": "the Materials Project"}, {"formula": "VIr3", "space_group": "P6_3/mmc", "share_of_atoms": 0.25, "formation_energy_eV_per_atom": -0.554, "structure_is_from": "the Materials Project"}], "energy_above_that_mixture_meV_per_atom": 6}, "structure": {"cell": {"a": 3.809, "c": 15.227}, "sites": [["V", "1a", 0, 0, 0], ["Cr", "1b", 0, 0, 0.5], ["Cr", "2g", 0, 0, 0.2518], ["Ir", "1c", 0.5, 0.5, 0], ["Ir", "1d", 0.5, 0.5, 0.5], ["Ir", "2h", 0.5, 0.5, 0.2496], ["Ir", "4i", 0, 0.5, 0.1239], ["Ir", "4i", 0, 0.5, 0.3746]], "relaxed_in": "r²SCAN", "before_relaxation": {"source": "a calculated one from the Alexandria database", "space_group": "P4/mmm", "cell": {"a": 3.828, "c": 15.312}, "sites": [["V", "1a", 0, 0, 0], ["Cr", "1b", 0, 0, 0.5], ["Cr", "2g", 0, 0, 0.2519], ["Ir", "1c", 0.5, 0.5, 0], ["Ir", "1d", 0.5, 0.5, 0.5], ["Ir", "2h", 0.5, 0.5, 0.25], ["Ir", "4i", 0, 0.5, 0.125], ["Ir", "4i", 0, 0.5, 0.3747]]}}, "notes_on_the_results": {"notes": ["The VIr₃ in the mixture lies 19 meV per atom below a measured form, which is in space group Pm-3m (COD 1538096)."]}, "run_times": {"relaxation_and_ground_state": ["The learned potential PET-OMat, first guess at the structure, which DFT may not use (16 atoms): 9 s on 4 vCPUs (AMD EPYC).", "r²SCAN single point, 2 runs (16 atoms, spin-polarised): 54 s (36 k-points) and 1.7 min (200 k-points, light settings) on 4 vCPUs (Intel Xeon).", "r²SCAN relaxation, 2 runs (spin-polarised): 17 s (16 atoms, 196 k-points, 5 steps) and 2.3 min (32 atoms, 648 k-points, 4 steps) on 16 vCPUs (AMD EPYC).", "r²SCAN single point, 3 runs (16 atoms, 200 k-points, light settings): from 22 s to 40 s (spin-polarised) on 4 vCPUs (Intel Xeon), summing to 1.7 min.", "r²SCAN single point, 16 runs (spin-polarised): from 13 s (16 atoms, 256 k-points, light settings) to 2.2 min (32 atoms, 648 k-points) on 16 vCPUs, summing to 13 min.", "r²SCAN single point with band energies (16 atoms, 1,296 k-points, bands at 111 k-points, spin-polarised): 97 s on 16 vCPUs (Intel Xeon).", "r²SCAN single point with density of states (16 atoms, 98 k-points, 784-point k-mesh for the density of states, spin-polarised): 14 s on 16 vCPUs (AMD EPYC).", "r²SCAN+SOC single point with density of states (16 atoms, 98 k-points, 784-point k-mesh for the density of states): 40 s on 16 vCPUs (AMD EPYC).", "Together these used 5.2 vCPU-hours."]}}